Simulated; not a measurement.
{"formula": "Ba2Hf3O8", "space_group": "C2/m", "property": "Seebeck coefficient against doping and temperature", "of": {"carriers": "electrons"}, "method": {"name": "Boltzmann equation at a constant relaxation time, on HSE06's bands with spin–orbit coupling, as our own script fitted them to its levels and r²SCAN's", "program": "The DFT code and BoltzTraP2 26.3.1", "known_error": "In our only tests with gaps over 1 eV in r²SCAN, on three oxides and TiCoSb, whose gaps reach 2.2 eV, it fell short of all 14 measured coefficients, typically by a third."}, "notes": ["BoltzTraP2 interpolated the bands from 369 k-points that symmetry leaves distinct, and misses further points near the edges by about 1 meV.", "Each mass is that of one parabolic band with as many electrons and the same conductivity or Seebeck coefficient.", "The values without an axis are for grains of all orientations side by side. In so low a symmetry the axes are the conductivity's principal ones, which are found anew at each doping and temperature.", "While one sign of carrier conducts, the coefficient depends on how the relaxation time changes with energy, and not on its length. The second set of values has scattering in proportion to the density of states, which in doped crystals missed measurements by more, nearly always falling short, and sometimes had the wrong sign.", "Doping only moves the Fermi level in the static crystal's bands, which is crude at 10²¹ per cm³. Phonon drag and polarons are left out, and whether the crystal can be so doped or so heated isn't calculated.", "The remaining notes are on the crystal's structure and ground state.", "The gap in r²SCAN is typically 20 to 30% too narrow, by our tests."], "structure": {"cell": {"a": 12.556, "b": 6.561, "c": 5.521, "beta": 110.33}, "sites": [["Ba", "4i", 0.2811, 0, 0.8343], ["Hf", "2a", 0, 0, 0], ["Hf", "4h", 0, 0.2616, 0.5], ["O", "4i", 0.0907, 0, 0.402], ["O", "4i", 0.3995, 0, 0.5268], ["O", "8j", 0.0947, 0.2153, 0.8855]], "relaxed_in": "r²SCAN", "starting_structure": "a calculated one from the Alexandria database"}, "values": {"net_doping_per_cm3": [1e+18, 1e+19, 1e+20, 1e+21], "seebeck_coefficient_microvolt_per_K": {"300 K": [-467, -274, -126, -56], "600 K": [-607, -411, -233, -104], "900 K": [-688, -491, -300, -140]}, "seebeck_coefficient_with_scattering_by_density_of_states_microvolt_per_K": {"300 K": [-396, -205, -44, -26], "600 K": [-499, -302, -121, -39], "900 K": [-574, -377, -188, -66]}, "seebeck_coefficient_by_axis_microvolt_per_K": {"best conducting": {"300 K": [-471, -279, -130, -59], "600 K": [-613, -417, -239, -111], "900 K": [-697, -500, -309, -148]}, "second": {"300 K": [-466, -273, -124, -56], "600 K": [-602, -406, -227, -91], "900 K": [-674, -476, -285, -114]}, "third": {"300 K": [-450, -257, -112, -39], "600 K": [-585, -389, -214, -96], "900 K": [-674, -477, -289, -144]}}, "conductivity_over_relaxation_time_1e18_per_ohm_m_s": {"300 K": [0.039, 0.39, 3.5, 22], "600 K": [0.031, 0.3, 2.8, 21], "900 K": [0.025, 0.25, 2.4, 19]}, "conductivity_over_relaxation_time_by_axis_1e18_per_ohm_m_s": {"best conducting": {"300 K": [0.068, 0.67, 6.2, 40], "600 K": [0.055, 0.55, 5.2, 39], "900 K": [0.046, 0.46, 4.5, 38]}, "second": {"300 K": [0.033, 0.33, 2.9, 18], "600 K": [0.025, 0.25, 2.3, 16], "900 K": [0.02, 0.19, 1.9, 14]}, "third": {"300 K": [0.017, 0.17, 1.3, 6.5], "600 K": [0.012, 0.11, 1.0, 6.2], "900 K": [0.0085, 0.084, 0.79, 6.0]}}, "fermi_level_above_the_conduction_band_bottom_eV": {"300 K": [-0.07, -0.01, 0.08, 0.23], "600 K": [-0.22, -0.1, 0.03, 0.22], "900 K": [-0.4, -0.22, -0.04, 0.19]}, "conductivity_mass_in_electron_masses": {"300 K": [0.72, 0.73, 0.81, 1.3], "600 K": [0.92, 0.92, 1.0, 1.4], "900 K": [1.1, 1.1, 1.2, 1.5]}, "seebeck_mass_in_electron_masses": {"300 K": [0.81, 0.83, 1.0, 1.9], "600 K": [1.2, 1.2, 1.4, 1.9], "900 K": [1.5, 1.5, 1.6, 1.8]}, "highest_power_factor_over_relaxation_time_1e10_W_per_m_K2_s": {"300 K": 8.2, "600 K": 23, "900 K": 38}, "doping_at_that_power_factor_per_cm3": {"300 K": 4e+20, "600 K": 7e+20, "900 K": 9e+20}, "seebeck_coefficient_at_that_power_factor_microvolt_per_K": {"300 K": -84, "600 K": -125, "900 K": -147}, "with_a_coefficient_of_at_least_100_microvolt_per_K": {"highest_power_factor_over_relaxation_time_1e10_W_per_m_K2_s": {"300 K": 7.3}, "doping_at_that_power_factor_per_cm3": {"300 K": 2e+20}, "seebeck_coefficient_at_that_power_factor_microvolt_per_K": {"300 K": -100}}, "gap_of_these_bands_eV": 5.7}, "ground_state": {"method": "r²SCAN", "program": "dft", "energy_above_hull_meV_per_atom": 104, "magnetic_order": "none"}, "notes_on_the_results": {"notes": ["The bands are r²SCAN's, corrected by a fit to HSE06's own levels at 39 k-points. Near the edges the fit misses a point that is left out of it by about 4 meV, on average.", "The bands have a gap of 5.70 eV, against a gap of 4.68 eV in r²SCAN with spin–orbit coupling.", "Within 0.3 eV of their bottom, the conduction bands have minima at Γ (one valley), at a point near k = (0.01, 0.12, −0.5) (2 valleys, 0.14 eV higher) and at the zone-boundary point k = (0, 0, 0.5) (one valley, 0.27 eV higher). Here k is in the reciprocal axes of the conventional cell. Valleys with a barrier of under 15 meV between them count as one.", "The highest power factor is sought among the dopings of 10¹⁷ to 10²¹ per cm³ that give the coefficient the carriers' own sign, and leave the Fermi level within 0.5 eV of the gap. At 300 K its coefficient is under 100 μV/K in size, so the carriers' own conduction of heat would leave a poor thermoelectric."]}, "run_times": {"this_property": ["r²SCAN+SOC single point with band energies, 7 runs (13 atoms, 48 k-points): from 15 s (bands at 9 k-points) to 41 s (bands at 99 k-points) on 16 vCPUs (AMD EPYC), summing to 3.3 min.", "Gaussian-process model of a hybrid's correction to the bands, 3 runs: 2 to 4 s each on 4 vCPUs (AMD EPYC), summing to 9 s.", "HSE06+SOC single point with band energies, 3 runs (13 atoms, 24 k-points, light settings): from 79 s (bands at 9 k-points) to 1.8 min (bands at 12 k-points) on 16 vCPUs (AMD EPYC), summing to 4.5 min.", "BoltzTraP2, band interpolation and Boltzmann transport (13 atoms, 13 bands, 369 irreducible k-points): 6 s on 4 vCPUs (AMD EPYC).", "BoltzTraP2, band interpolation and search for valleys (13 atoms, 13 bands, 369 irreducible k-points): 3 s on 4 vCPUs (Intel Xeon).", "Together these used 2.1 vCPU-hours."]}}